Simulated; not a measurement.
{"formula": "Sr2Pd5As4", "space_group": "Fmmm", "property": "plasma frequency and Fermi velocity", "method": {"name": "r²SCAN", "program": "The DFT code and BoltzTraP2 26.3.1", "known_error": "In our tests on 28 metals, its plasma frequencies missed the measured ones by 13% in the median and were mostly too high, most of all in the magnets Fe and FeSn, at 1.7 and 2.6 times the measured."}, "notes": ["BoltzTraP2 interpolated the bands from 1144 irreducible k-points. The sums over the Fermi surface are at 300 K, without spin–orbit coupling. The plasma frequency is Drude's, unscreened. All electrons are taken to have one mean free path λ, which isn't calculated. Correlations that make electrons heavier are left out."], "values": {"plasma_frequency_eV": 2.78, "rms_fermi_velocity_1e5_m_per_s": 3.98, "resistivity_times_mean_free_path_1e-16_ohm_m2": 26.6, "lowest_plasma_frequency_eV": 2.45, "highest_plasma_frequency_eV": 3.07, "resistivity_times_mean_free_path_along_best_axis_1e-16_ohm_m2": 22.3, "resistivity_times_mean_free_path_along_worst_axis_1e-16_ohm_m2": 31.1}, "structure": {"cell": {"a": 5.855, "b": 10.506, "c": 14.72}, "sites": [["Sr", "8i", 0, 0, 0.3595], ["Pd", "4a", 0, 0, 0], ["Pd", "8e", 0.25, 0.25, 0], ["Pd", "8f", 0.25, 0.25, 0.25], ["As", "16m", 0, 0.1594, 0.1251]], "relaxed_in": "r²SCAN", "starting_structure": "a calculated one from the Alexandria database"}, "ground_state": {"method": "r²SCAN", "program": "dft", "energy_above_hull_meV_per_atom": 106, "magnetic_order": "none"}, "notes_on_the_results": {"notes": ["The plasma frequency is 3.07 eV along a, 2.79 along c and 2.45 along b, with a root mean square of 2.78. On their own k-mesh, these sums have 0.38 states per eV and atom at the Fermi level.", "The resistivity times λ is 22.3 × 10⁻¹⁶ Ω m² along a, 28.1 along c and 31.1 along b, with a harmonic mean of 26.6."]}, "run_times": {"this_property": ["r²SCAN single point with band energies, 7 runs (11 atoms, 240 k-points): from 10 s (bands at 72 k-points) to 37 s (bands at 1,144 k-points) on 16 vCPUs, summing to 2.7 min.", "BoltzTraP2, band interpolation and Boltzmann transport, 4 runs (11 atoms, 6 bands): from 4 s (72 irreducible k-points) to 11 s (1,144 irreducible k-points) on 4 vCPUs (AMD EPYC), summing to 24 s.", "Together these used 45 vCPU-minutes."]}}